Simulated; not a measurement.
{"formula": "CuAl2O4", "space_group": "Fd-3m", "property": "a calculation that gave no result", "of": {"calculation": "a search for hops corrected by DFT", "settings": {"ion": "Cu", "by": "interstitial", "directions": 1}}, "method": {"name": "a search for hops corrected by DFT, for the crystal as relaxed in r²SCAN", "program": "UPET 0.3.1, and the DFT code"}, "notes": ["Those differ slightly, which adds to the error of any difference between the runs, and can by itself fail a check.", "The remaining notes are on the crystal's structure and ground state.", "A real form can lie above another if it is made at high pressure or temperature. DFT can also misrank two forms, as r²SCAN puts rutile above anatase, and hcp Co above bcc.", "r²SCAN can choose the wrong magnetic order, or give one to a crystal that really has none."], "caution": "The crystal's structure or ground state is in some doubt; see the notes after the results.", "structure": {"origin_choice": 2, "cell": {"a": 8.079}, "sites": [["Cu", "8a", 0.125, 0.125, 0.125], ["Al", "16d", 0.5, 0.5, 0.5], ["O", "32e", 0.2643, 0.2643, 0.2643]], "relaxed_in": "r²SCAN", "starting_structure": "a calculated one from the Materials Project"}, "ground_state": {"method": "r²SCAN", "program": "dft", "energy_above_hull_meV_per_atom": 73, "magnetic_order": "antiferromagnetic"}, "notes_on_the_results": {"notes": ["No barrier is given for interstitial Cu, since DFT moves the atoms at the two ends of one hop by over a third of its length in all, so one end may have slid into the other. The search ran in the learned potential PET-OMat, in a supercell of 112 atoms that repeats every 11.4 Å, with the crystal's lattice held. The interstitial is made by adding Cu²⁺, against a uniform background charge. The crystal's gap is too narrow to tell whether the interstitial keeps that charge, or passes some of it to the bands. As the potential relaxes it in this supercell, without DFT, the interstitial can rest in several forms. Form A is a pair of Cu atoms 2.27 Å apart that share one Cu site. Form B, which is as low, is at (0.00, 0.00, 0.00), with 5 O at 1.96 to 2.20 Å, 1 more O at 2.31 Å and 6 Al at 2.75 to 3.07 Å. In r²SCAN, form A is the lowest, and form B is 0.02 eV higher. Energies are counted from the interstitial's lowest form, and the potential's values, in the same supercell, are in brackets. Those values, all of the potential's other figures below and the lengths of the hops come from structures that the potential relaxed and DFT didn't. The interstitial's hop calculated in r²SCAN is one from form A to form B, of 0.94 Å, with its saddle at 0.27 eV (0.04). The potential's own energies, on structures that it relaxed and DFT didn't, give 0.04 eV in this supercell. Taken as they stand, DFT's give a path in all three directions at 0.27 eV. That figure fails a check, so it may be far off, and doesn't count as a value. For such a defect a potential can be much farther from DFT than for a simple ion in a salt. In the supercell the potential has 0.04 eV for the saddle that limits its own easiest path, and on the same structures, with no atom moved, a second potential, MACE-MPA-0, has 0.13 eV.", "The remaining notes are on the crystal's structure and ground state.", "Another structure of this formula, one from the Materials Project in space group Cm, lies 8 meV per atom below the crystal.", "A distortion to a lower symmetry strains the crystal by up to 2.4% and shifts atoms by up to 0.05 Å, which is averaged out in the structure that is given.", "Without a U, the gap in r²SCAN of a compound with moments on an open d shell can be several times too narrow."]}, "run_times": {"this_calculation": ["The learned potential PET-OMat, relaxations and nudged elastic bands for an interstitial's hops, then single points of the smaller cell in MACE-MPA-0 (113 atoms, at least 1 path, minima and saddles relaxed again with 225 atoms): 2.7 min on 16 vCPUs (Intel Xeon).", "The learned potential PET-OMat, finite-difference Hessian to precondition DFT's steps, 3 runs (113 atoms): 3.6 to 3.7 min each on 4 vCPUs (AMD EPYC), summing to 11 min.", "r²SCAN single point, 2 runs (113 atoms, 4 k-points, spin-polarised, charged cell): 4.1 to 19 min each on 16 vCPUs (AMD EPYC).", "r²SCAN single point, 18 runs (113 atoms, 4 k-points, spin-polarised, charged cell): 33 to 69 s each on 16 vCPUs (AMD EPYC), summing to 14 min.", "Together these used 11 vCPU-hours."]}}